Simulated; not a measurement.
{"material": "amorphous SiO₂/largely crystalline HfO₂ with an oxide layer of 75% Po and 25% Ta", "family": "dipole layers between amorphous silica and largely crystalline hafnia", "design": {"dopant": "Po", "codopant": "Ta", "share": 25}, "added_cations_1e14_per_cm2": {"Po": 5.44, "Ta": 1.81}, "method": "Learned potentials made this structure. NEP89 quenched the two films, and PET-MAD relaxed them, and then, with every mass set to 25 u, melted the middle of the stack at 5000 K, held it at 3200 K for 4.5 ps, cooled it to 1400 K in 9 ps and then to 100 K, and relaxed it. r²SCAN at 500 eV (PAW, Γ point, dipole correction) then relaxed it for up to 12 steps, towards 0.12 eV/Å. Atoms tagged 0 stayed where the potentials put them, and those tagged 2 moved as one body. The undoped stacks' and crystalline oxides' values were calculated beforehand in the DFT code, with the same PAW files. A threshold shift is the vacuum step of a blank, which is the same stack with a layer of HfO₂, less this stack's.", "check_against_measurements": "This method missed its check: for six elements, differences between mean shifts were 0.32 V off, where 0.25 was allowed and predicting no change gives 0.44. That supports a large change's direction, and not its size. The other quantities are unchecked. No measured shift was compared for Po.", "limits": "There is no silicon channel, gate metal or fixed charge, and the layer was put at the interface by hand. The potentials have no explicit long-range electrostatics. PET-MAD's energies favour large dipoles more than r²SCAN's do, so it probably exaggerates differences between layers. The slab's free faces can set its gap. The melt's height is fixed by an assumed volume for each oxide, which the added thickness mostly repeats.", "note": "This is one small glass. Its step scatters from glass to glass by 0.6 to 1.2 V, depending on the layer, so only the mean of many is a prediction. A state's shares are as the DFT code divides it among the atoms, and another division would give other shares.", "zero_of_the_shifts": "The blank only adds HfO₂ to HfO₂, which should shift nothing, yet its vacuum step lies 0.26 ± 0.05 V from that of the stack with no layer, for an unknown cause. So the zero of these shifts is unsure by about that much, and those from the blank were mostly more negative than the measured ones.", "threshold_shift_of_all_cells_V": {"mean": -0.857, "standard_error": 0.063, "cells": 126, "mean_from_the_stack_with_no_layer": -0.587}, "r2SCAN": {"vacuum_step_hafnia_less_silica_eV": -0.1, "slab_gap_eV": 2.564, "highest_filled_state_shares": {"Si": 0.0, "O": 0.95, "Hf": 0.05, "Po": 0.0, "Ta": 0.0}, "lowest_empty_state_shares": {"Si": 0.02, "O": 0.45, "Hf": 0.01, "Po": 0.46, "Ta": 0.06}, "threshold_shift_V": -1.732, "largest_force_left_eV_per_angstrom": 0.294, "dopants": {"Po": {"effective_coordination_number": 3.57, "oxygen_bond_angstrom": 2.072, "share_of_its_oxygens_on_Si": 0.36, "share_of_its_oxygens_on_Hf": 0.45}, "Ta": {"effective_coordination_number": 5.11, "oxygen_bond_angstrom": 1.955, "share_of_its_oxygens_on_Si": 0.2, "share_of_its_oxygens_on_Hf": 0.4}}, "Si_O_Si_bridges": 40, "oxygens_on_one_Si": 16, "O_O_bonds": 0}, "structure_from_the_learned_potentials": {"cell_angstrom": [10.5, 10.5, 30.0], "elements": "Si O O O O Si O Si O O O O O O O O Si O O O O Si Si O Si Si Si Si O O O O O O O O O Si O O O Si Si O O O Si O Si Si Si Si O O Si O O O O O O O Si Si O O Si Si O Si O O Hf O O O Hf O O Hf O Hf Hf Hf O O O Hf Hf Hf O O O O O O O O O O O Hf O Hf Hf O O O Hf Hf O Hf O Hf O O O O O Hf Hf O O O O O Hf O O O O Hf Hf O Hf O O O O O O O Hf Hf O O O O O Po O O O O Po O O Po O O Po O Ta Po O Po Ta O O", "tags": "1111100110011010000000000111011101111111110010011001101101101011000000012121111111212112121212121221222211211111112122222122211122122111222212221111111111111111111111111", "positions_angstrom": [[1.215, 7.394, 13.071], [5.23, 3.397, 10.713], [8.944, 10.445, 13.711], [9.211, 6.453, 11.32], [4.135, 0.058, 10.528], [8.188, 0.898, 6.972], [1.486, 5.811, 5.323], [2.823, 0.469, 11.347], [3.12, 4.627, 11.762], [5.612, 6.841, 7.32], [10.018, 4.666, 8.582], [7.778, 2.943, 9.82], [7.307, 4.711, 11.694], [2.063, 1.444, 7.943], [8.851, 8.981, 10.511], [3.98, 1.221, 5.994], [5.26, 0.381, 6.565], [0.76, 6.857, 7.638], [5.217, 0.581, 8.166], [10.128, 4.132, 6.076], [8.543, 2.496, 7.299], [6.962, 6.324, 8.118], [1.515, 7.2, 6.232], [6.756, 0.891, 6.16], [4.861, 9.972, 9.274], [2.821, 6.014, 10.98], [9.273, 2.476, 10.406], [8.868, 1.482, 13.228], [9.312, 0.175, 5.998], [1.596, 0.174, 10.285], [7.62, 3.359, 18.387], [4.247, 6.604, 10.454], [3.102, 7.544, 6.446], [7.847, 8.103, 12.811], [3.025, 2.048, 11.67], [1.959, 8.108, 14.343], [6.283, 9.363, 9.884], [8.925, 4.962, 11.918], [10.488, 8.332, 12.588], [10.265, 1.731, 9.331], [6.52, 5.352, 9.367], [0.139, 3.276, 18.533], [1.259, 4.335, 6.037], [4.125, 8.691, 8.581], [1.702, 5.721, 9.846], [7.865, 5.227, 7.253], [2.407, 1.551, 6.313], [9.866, 3.648, 17.096], [8.296, 4.196, 17.154], [0.943, 5.465, 8.46], [9.067, 4.085, 7.332], [7.787, 9.155, 9.288], [9.983, 4.355, 19.498], [0.387, 9.993, 7.862], [9.126, 8.013, 11.794], [1.711, 3.44, 18.338], [1.448, 0.438, 5.617], [9.064, 1.435, 11.615], [2.743, 10.078, 12.718], [7.754, 7.709, 8.551], [9.807, 3.857, 11.114], [8.077, 10.421, 8.317], [6.669, 4.036, 10.344], [4.063, 3.304, 11.905], [0.643, 8.482, 5.68], [5.111, 9.277, 6.241], [0.287, 9.986, 6.239], [4.492, 8.036, 7.124], [2.027, 2.975, 5.579], [0.948, 0.635, 8.864], [1.867, 4.512, 7.54], [9.048, 4.752, 13.499], [8.318, 9.611, 23.138], [4.468, 6.912, 13.354], [4.437, 9.604, 24.624], [3.145, 2.622, 20.968], [3.878, 0.949, 20.206], [0.908, 5.861, 13.395], [9.793, 6.113, 15.775], [6.158, 3.036, 14.803], [4.06, 4.918, 18.505], [9.988, 7.888, 20.582], [0.483, 0.85, 24.235], [6.936, 9.058, 19.145], [7.203, 0.862, 22.855], [5.42, 8.033, 19.75], [2.238, 7.275, 11.832], [5.735, 0.857, 24.249], [9.029, 7.454, 17.048], [3.075, 6.095, 23.144], [9.184, 8.719, 15.506], [1.628, 9.597, 24.663], [8.25, 9.527, 21.005], [4.438, 6.099, 24.626], [6.84, 7.044, 15.013], [1.63, 6.095, 24.663], [2.245, 9.725, 16.47], [6.883, 6.111, 24.677], [1.633, 2.596, 24.662], [3.444, 5.952, 21.024], [4.488, 4.355, 22.661], [0.486, 7.848, 24.24], [4.484, 0.852, 22.663], [0.485, 4.348, 24.239], [3.876, 0.54, 16.773], [0.076, 9.866, 19.958], [4.44, 2.607, 24.618], [8.681, 6.253, 21.048], [9.161, 0.796, 20.451], [3.419, 7.765, 20.224], [5.224, 10.496, 18.444], [6.293, 1.804, 18.289], [4.025, 7.69, 15.696], [4.447, 4.266, 20.448], [9.73, 0.862, 22.651], [7.747, 3.828, 15.718], [9.735, 7.856, 22.656], [4.488, 7.847, 22.666], [9.688, 9.611, 24.609], [5.734, 4.357, 24.251], [8.321, 6.111, 23.144], [0.472, 8.237, 17.433], [7.206, 7.859, 22.858], [6.883, 2.608, 24.671], [6.88, 9.608, 24.668], [3.295, 9.655, 20.988], [8.17, 4.463, 20.359], [2.63, 0.461, 18.636], [1.957, 0.847, 22.847], [9.689, 6.105, 24.617], [4.177, 2.306, 17.86], [8.319, 2.612, 23.14], [3.074, 9.598, 23.146], [1.317, 7.497, 20.201], [0.844, 10.295, 18.148], [2.482, 1.683, 15.644], [9.732, 4.359, 22.655], [1.961, 7.846, 22.854], [7.205, 4.364, 22.86], [1.957, 4.347, 22.849], [5.51, 2.202, 20.068], [9.691, 2.607, 24.611], [5.736, 7.855, 24.253], [3.073, 2.599, 23.141], [5.844, 1.631, 16.188], [7.076, 8.476, 17.197], [8.38, 2.571, 21.04], [7.756, 0.53, 18.956], [6.25, 4.872, 20.271], [5.718, 7.211, 11.816], [10.405, 1.713, 19.022], [8.754, 8.004, 18.98], [4.776, 3.196, 13.336], [7.946, 5.729, 17.592], [7.491, 9.16, 14.626], [3.128, 7.671, 18.193], [4.515, 10.088, 15.012], [5.683, 6.588, 16.599], [10.416, 0.677, 16.598], [5.18, 4.677, 15.821], [3.174, 3.955, 16.999], [5.272, 9.103, 12.553], [2.212, 7.646, 16.626], [0.913, 0.535, 14.88], [1.894, 5.826, 16.323], [0.117, 4.632, 14.808], [3.862, 8.816, 13.854], [10.231, 2.119, 13.978], [7.469, 2.147, 13.598]]}, "structure_after_r2SCAN": {"cell_angstrom": [10.5, 10.5, 30.0], "elements": "Si O O O O Si O Si O O O O O O O O Si O O O O Si Si O Si Si Si Si O O O O O O O O O Si O O O Si Si O O O Si O Si Si Si Si O O Si O O O O O O O Si Si O O Si Si O Si O O Hf O O O Hf O O Hf O Hf Hf Hf O O O Hf Hf Hf O O O O O O O O O O O Hf O Hf Hf O O O Hf Hf O Hf O Hf O O O O O Hf Hf O O O O O Hf O O O O Hf Hf O Hf O O O O O O O Hf Hf O O O O O Po O O O O Po O O Po O O Po O Ta Po O Po Ta O O", "tags": "1111100110011010000000000111011101111111110010011001101101101011000000012121111111212112121212121221222211211111112122222122211122122111222212221111111111111111111111111", "positions_angstrom": [[1.016, 7.375, 13.065], [5.12, 3.4, 10.612], [8.755, 10.437, 13.558], [9.032, 6.441, 11.26], [4.122, 0.028, 10.55], [8.188, 0.898, 6.972], [1.486, 5.811, 5.323], [2.788, 0.45, 11.324], [3.004, 4.621, 11.744], [5.612, 6.841, 7.32], [10.018, 4.666, 8.582], [7.72, 2.964, 9.719], [7.207, 4.612, 11.642], [2.063, 1.444, 7.943], [8.802, 9.003, 10.507], [3.98, 1.221, 5.994], [5.26, 0.381, 6.565], [0.76, 6.857, 7.638], [5.217, 0.581, 8.166], [10.128, 4.132, 6.076], [8.543, 2.496, 7.299], [6.962, 6.324, 8.118], [1.515, 7.2, 6.232], [6.756, 0.891, 6.16], [4.861, 9.972, 9.274], [2.775, 6.062, 11.025], [9.196, 2.495, 10.355], [8.669, 1.514, 13.179], [9.312, 0.175, 5.998], [1.577, 0.138, 10.266], [7.198, 3.437, 18.323], [4.285, 6.647, 10.797], [3.102, 7.544, 6.446], [7.649, 8.087, 12.749], [2.959, 2.036, 11.611], [1.64, 8.2, 14.344], [6.271, 9.403, 9.881], [8.801, 4.948, 11.872], [10.271, 8.291, 12.612], [10.252, 1.728, 9.352], [6.458, 5.352, 9.327], [-0.249, 3.336, 18.554], [1.259, 4.335, 6.037], [4.125, 8.691, 8.581], [1.768, 5.763, 9.793], [7.865, 5.227, 7.253], [2.407, 1.551, 6.313], [9.5, 3.785, 17.121], [7.912, 4.25, 17.104], [0.943, 5.465, 8.46], [9.067, 4.085, 7.332], [7.746, 9.161, 9.282], [9.555, 4.37, 19.544], [0.387, 9.993, 7.862], [8.95, 7.99, 11.759], [1.318, 3.479, 18.298], [1.448, 0.438, 5.617], [8.86, 1.502, 11.571], [2.634, 10.097, 12.703], [7.754, 7.709, 8.551], [9.73, 3.867, 11.088], [8.077, 10.421, 8.317], [6.578, 4.021, 10.26], [3.966, 3.308, 11.812], [0.643, 8.482, 5.68], [5.111, 9.277, 6.241], [0.287, 9.986, 6.239], [4.492, 8.036, 7.124], [2.027, 2.975, 5.579], [0.948, 0.635, 8.864], [1.867, 4.512, 7.54], [8.863, 4.82, 13.459], [7.752, 9.602, 23.126], [3.831, 6.801, 13.654], [3.871, 9.595, 24.612], [2.636, 2.626, 20.953], [3.423, 0.952, 20.334], [0.771, 5.844, 13.444], [9.456, 6.362, 15.643], [5.909, 3.004, 14.835], [3.674, 4.966, 18.504], [9.488, 7.895, 20.582], [-0.083, 0.841, 24.223], [6.454, 9.068, 19.142], [6.636, 0.853, 22.843], [4.91, 8.119, 19.772], [2.016, 7.283, 11.806], [5.168, 0.848, 24.236], [8.593, 7.572, 17.011], [2.509, 6.086, 23.132], [8.615, 8.958, 15.589], [1.062, 9.588, 24.65], [7.738, 9.537, 20.975], [3.871, 6.09, 24.614], [6.298, 7.174, 14.816], [1.063, 6.086, 24.651], [1.884, 9.808, 16.502], [6.316, 6.102, 24.664], [1.066, 2.587, 24.65], [2.932, 5.925, 21.01], [3.921, 4.346, 22.648], [-0.081, 7.839, 24.227], [3.917, 0.843, 22.651], [-0.082, 4.339, 24.226], [3.549, 0.554, 16.808], [-0.392, 9.888, 19.921], [3.874, 2.598, 24.605], [8.171, 6.273, 21.024], [8.706, 0.79, 20.458], [2.926, 7.764, 20.3], [4.835, 10.508, 18.402], [5.917, 1.837, 18.322], [3.65, 7.885, 15.879], [3.99, 4.278, 20.467], [9.164, 0.853, 22.639], [7.506, 3.87, 15.615], [9.168, 7.847, 22.643], [3.921, 7.838, 22.654], [9.121, 9.602, 24.597], [5.168, 4.348, 24.238], [7.754, 6.102, 23.132], [0.039, 8.37, 17.389], [6.639, 7.85, 22.846], [6.317, 2.6, 24.658], [6.314, 9.6, 24.656], [2.717, 9.657, 20.999], [7.736, 4.455, 20.401], [2.239, 0.563, 18.668], [1.39, 0.838, 22.835], [9.122, 6.096, 24.605], [3.854, 2.366, 17.726], [7.752, 2.603, 23.128], [2.507, 9.589, 23.133], [0.808, 7.487, 20.217], [0.447, 10.427, 18.176], [2.188, 1.757, 15.611], [9.166, 4.35, 22.642], [1.395, 7.837, 22.842], [6.639, 4.355, 22.848], [1.391, 4.338, 22.837], [5.018, 2.211, 20.062], [9.124, 2.598, 24.599], [5.17, 7.846, 24.241], [2.507, 2.59, 23.128], [5.631, 1.616, 16.219], [6.545, 8.356, 17.211], [7.852, 2.539, 21.015], [7.34, 0.532, 18.927], [5.804, 4.854, 20.254], [5.463, 6.787, 12.535], [9.979, 1.765, 19.016], [8.303, 8.022, 18.944], [4.698, 3.262, 13.234], [7.521, 5.802, 17.4], [7.183, 9.377, 14.349], [2.615, 7.689, 18.28], [4.234, 10.168, 15.027], [5.311, 6.636, 16.532], [10.116, 0.811, 16.55], [4.882, 4.608, 15.804], [2.833, 4.005, 17.001], [5.096, 8.795, 12.771], [1.778, 7.732, 16.688], [0.659, 0.619, 14.888], [1.53, 5.912, 16.29], [-0.174, 4.804, 14.877], [3.546, 8.831, 13.959], [10.001, 2.15, 13.943], [7.232, 2.029, 13.642]]}, "run_times": ["melt and quench of 2 cells with the learned potential PET-MAD, 64 runs (169 atoms): 2,143 to 4,948 s each on 4 vCPUs (AMD EPYC, Intel Xeon).", "r²SCAN relaxation, 128 runs (169 atoms): 543 to 2,041 s each on 16 vCPUs (AMD EPYC, Intel Xeon).", "HSE06 single point, 4 runs (169 atoms): 779 to 1,603 s each on 16 vCPUs (AMD EPYC)."]}